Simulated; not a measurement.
{"formula": "ZrNbTc2", "space_group": "P4/mmm", "property": "orbital make-up of the electronic states", "method": {"name": "r²SCAN, with Löwdin's projections of the states", "program": "our DFT code", "known_error": "In our tests on 61 crystals, our DFT code and VASP agreed within 0.05 eV on a centre and 1 point on a share nine times in ten, but another choice of orbitals often changes a share by 10 to 60% of itself, and typically moves a centre by 0.1 eV, or by 0.3 for an early metal's d and 0.7 for a metal's p."}, "notes": ["Our DFT code projects the states on free atoms' orbitals, made orthogonal by Löwdin's method, and our own script averages over energy, so counts and shares are approximate.", "A shell's centre is the mean energy of the middle 80% of its filled states, over all its element's atoms, and its marks are the means around their 10% and 90% points. Its count includes its share of the bonds, so a formally empty shell has one too.", "Energies are from the Fermi level, and states are counted down to −12 eV, or −17 for Zr 4d and Nb 4d. A shell may have gaps between its marks, so its centre is a mean and needn't be a level. Weight in a distant band can pull a mark far out, and the centre too.", "Densities of states are of both spins, and are converged to about 5%, except beside narrow peaks and in dips. Those at the Fermi level are averaged over about 0.1 eV, so beside a steep edge they take in its tail.", "The rest of the states lies in shells that aren't named, such as most elements' outer s, or in no orbital, as between the atoms. Most metals' empty p shells aren't projected on, so their neighbours' counts and shares take in part of that weight."], "values": {"filled_shells": {"Zr 4d": {"electrons_per_atom": 3.0, "centre_eV": -2.12, "lower_mark_eV": -3.8, "upper_mark_eV": -0.6}, "Nb 4d": {"electrons_per_atom": 4.1, "centre_eV": -2.53, "lower_mark_eV": -4.0, "upper_mark_eV": -0.8}, "Tc 4d": {"electrons_per_atom": 6.2, "centre_eV": -2.04, "lower_mark_eV": -3.7, "upper_mark_eV": -0.6}}, "states_at_the_fermi_level_per_eV_per_atom": 0.69, "mean_states_per_eV_per_atom_in_ranges_from_the_fermi_level": {"−1.5 to 0 eV": 1.26, "−0.3 to 0 eV": 0.81, "0 to 0.3 eV": 0.45, "0 to 1.5 eV": 0.35}, "shares_at_the_fermi_level_percent": {"Tc 4d": 65, "Zr 4d": 11, "Nb 4d": 9, "the rest": 15}, "states_at_the_fermi_level_per_eV_per_atom_of_its_element": {"Zr 4d": 0.3, "Nb 4d": 0.25, "Tc 4d": 0.9}}, "structure": {"cell": {"a": 3.217, "c": 6.483}, "sites": [["Zr", "1a", 0, 0, 0], ["Nb", "1b", 0, 0, 0.5], ["Tc", "2h", 0.5, 0.5, 0.261]], "relaxed_in": "r²SCAN", "starting_structure": "a calculated one from the Open Quantum Materials Database"}, "ground_state": {"method": "r²SCAN", "program": "our DFT code", "energy_above_hull_meV_per_atom": 0, "magnetic_order": "none"}, "notes_on_the_results": {"notes": ["Within 1.5 eV of the Fermi level the density of states, per eV and atom and averaged over about 0.1 eV, is highest (1.92) at −1.05 eV. It stays above half of that from −2.68 to −0.58 eV, which reaches beyond those 1.5 eV. Within 1.5 eV of the Fermi level it is lowest (0.19) at +0.65 eV."]}, "run_times": {"this_property": ["Our DFT code, r²SCAN single point with density of states (4 atoms, 726 k-points, 4,000-point k-mesh for the density of states): 13 s on 4 vCPUs (AMD EPYC)."]}}